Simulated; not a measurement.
{"formula": "Cs3FeBr5", "space_group": "I4/mcm", "property": "Bader charges", "method": {"name": "r²SCAN+U+rVV10 (U = 2.5 eV on Fe), with Bader's analysis of the density", "program": "our DFT code", "known_error": "In our tests on over 100 crystals, our DFT code's and VASP's mean charges of an element differed by 0.01 e in the median, and by about 0.3 e at most, in perchlorates, where our DFT code's match a calculation with all the electrons."}, "notes": ["Sites are numbered by element in the order of the structure's list, and are given only where an element's atoms differ by 0.05 e or more.", "A Bader charge is not an oxidation state: in a salt it's usually smaller, and in an alloy it also counts how the atoms share the space.", "Our own script averages the atoms' charges, and gives any maximum of the density on a bond between two like atoms of a non-metal or metalloid to those atoms.", "The remaining notes are on the crystal's structure and ground state.", "In our tests on five chlorides and bromides, the gap in r²SCAN with a U was up to 1.5 eV too narrow.", "r²SCAN+U+rVV10 can choose the wrong magnetic order, or give one to a crystal that really has none."], "caution": "The crystal's structure or ground state is in some doubt; see the notes after the results.", "structure": {"cell": {"a": 9.426, "c": 15.437}, "sites": [["Cs", "4a", 0, 0, 0.25], ["Cs", "8h", 0.157, 0.657, 0], ["Fe", "4b", 0, 0.5, 0.25], ["Br", "4c", 0, 0, 0], ["Br", "16l", 0.1467, 0.6467, 0.3457]], "relaxed_in": "r²SCAN+U+rVV10 (U = 2.5 eV on Fe)", "starting_structure": "a calculated one from the Materials Project"}, "values": {"mean_charges_e": {"Cs": 0.84, "Fe": 1.18, "Br": -0.74}, "charges_of_unlike_sites_e": {"Br1": -0.83, "Br2": -0.72}, "mean_basin_volumes_Å3": {"Cs": 38.6, "Fe": 14.4, "Br": 42.6}}, "ground_state": {"method": "r²SCAN+U+rVV10", "program": "our DFT code", "energy_above_hull_meV_per_atom": 10, "magnetic_order": "ferromagnetic", "kind_of_order_is_decided_in_this_method": false}, "notes_on_the_results": {"notes": ["The remaining notes are on the crystal's structure and ground state.", "The magnetic order is undecided, since the lowest states are too close to rank with confidence.", "The gap depends on the order: in r²SCAN+U+rVV10 and on the same k-points, another state, with opposed spins and no net moment, has a gap that is 0.08 eV wider."]}, "run_times": {"this_property": ["Our DFT code, r²SCAN+U+rVV10 single point with Bader charges (18 atoms, 75 k-points, spin-polarised): 37 s on 16 vCPUs (AMD EPYC)."]}}